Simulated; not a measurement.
{"material": "amorphous As₂₆Se₇₄", "family": "infrared chalcogenide glasses", "design": {"base": "Se", "second": "As", "second_percent": 26, "third": null, "third_percent": 0, "fourth": null, "fourth_percent": 0}, "nominal_atomic_percent": {"As": 26.0, "Se": 74.0}, "method": "One cell of this glass, which learned potentials quenched from the melt and DFT then relaxed. One cell's values scatter about the glass's. The melts were cooled under a load, which was chosen to bring six trial glasses near their measured densities. So fast a quench leaves more disorder than a real glass has, and the composition may really crystallise or unmix. The cells were relaxed in r²SCAN+rVV10 at one k-point, without spin, first by VASP and then more tightly by our DFT code, which moved this cell's atoms by up to 1.78 Å. The density, the neighbours, the spectrum and HSE06's levels are our DFT code's, of the cells as it left them. The moduli, the formation energy and any dielectric constant are VASP's, of the cells as VASP had left them. A cell counts as relaxed if no force is over 0.15 eV/Å. A learned potential proposes how the ions follow a strain or a field, and directions in which it slides are pinned. That can leave one cell's modulus a fifth too high. The moduli are Voigt's averages, an upper bound. Neighbours are counted within 0.4 Å of the sum of their covalent radii but not across four-membered rings, and their means are over the atoms. The mean bond length averages each kind of bond's median. The formation energy is from the elements' crystals and molecules, whose runs had their own cutoff and k-meshes, with no correction. The electrons' responses are plain r²SCAN's. The spectrum is our DFT code's, of independent electrons on a 2×2×2 mesh, with the empty bands raised by HSE06's shift. Tauc's line is fitted where α is 100,000 to 400,000 per cm. The index is at 1550 nm, from that spectrum alone. The index leaves out the defects' absorption, below the Tauc gap or under 0.25 eV in r²SCAN. From that cut up to the foot of the range of Tauc's fit, or to 0.2 eV above the cut if that is higher, ε₂ is capped by a curve of Tauc's form, (1 − cut/E)², which is scaled to meet the spectrum there, so that ε₂ falls to zero with no step. That shape is a choice. The cut, and the share of ε₂ that the cap keeps, are the whole glass's. A nearly gapless cell's index can be a fifth from the others'. In plain r²SCAN this cell's gap is 1.28 eV at Γ, but 1.22 eV on the spectrum's mesh, so a gap at Γ overstates its band gap.", "check_against_measurements": {"summary": "Against measurements on chalcogenide films and glasses, this method's mean error, and its root-mean-square error in a change, were: density 3% low and 4% (32 cases, and 1 with no value); Young's modulus 14% low and 20% (32 cases); index 7% high and 11% (18 cases); dielectric constant κ 4% high and 24% (8 cases, and 2 with no value); Tauc gap 22% low and 29% (27 cases). Over amorphous materials of all sorts, they were 1% high and 2% for 50 bond lengths, and 1% high and 13% for 53 coordination numbers. Between like materials the Tauc gap did no better than predicting no change. There were too few cases to judge dielectric constant κ. No formation energy or thermal conductivity was compared. The check didn't have the cap on the spectrum, or our DFT code's relaxation, spectra and levels, so the errors with those are untested.", "properties": {"density": {"bar": "met", "least_change_taken_as_resolved": "10%"}, "Young's modulus": {"bar": "missed, with an error in a change of 20%, against a bar of 13% and 44% for predicting no change", "least_change_taken_as_resolved": "22%"}, "refractive index": {"bar": "missed, with an error in a change of 11%, against a bar of 3.5% and 22% for predicting no change", "least_change_taken_as_resolved": "13%"}, "mean bond length": {"bar": "missed, with an error in a change of 2.7% among films, against a bar of 2% and 22% for predicting no change", "least_change_taken_as_resolved": "4%"}, "mean coordination number": {"bar": "missed, with an error in a change of 13% (15% among films), against a bar of 10% and 69% for predicting no change", "least_change_taken_as_resolved": "17%"}}, "failed": {"Tauc gap, between like materials": "an error in a change of 29%, against a bar of 9% and 24% for predicting no change"}}, "atoms_in_the_cell": {"As": 26, "Se": 74}, "density_g_per_cm3": 4.218, "youngs_modulus_gpa": null, "mean_coordination": 2.26, "mean_bond_length_angstrom": 2.404, "formation_energy_ev_per_atom": 0.011, "refractive_index": 2.677, "tauc_gap_ev": 1.61, "bulk_modulus_gpa": null, "shear_modulus_gpa": null, "hse06_gap_between_levels_at_gamma_ev": 1.782, "failures": ["It gave no response to a field. As VASP had left it, its gap in r²SCAN is under 0.25 eV, which is too narrow for a finite field."], "structure_from_the_learned_potential": {"cubic_cell_side_angstrom": 14.363, "positions_angstrom": {"As": [[6.831, 12.896, 9.602], [8.661, 11.346, 0.936], [3.969, 4.69, 0.543], [8.132, 3.227, 14.064], [12.213, 3.308, 4.662], [14.313, 14.026, 9.935], [0.3, 7.422, 12.792], [4.852, 13.475, 1.708], [10.38, 1.053, 1.365], [2.864, 3.082, 10.39], [8.114, 9.693, 10.777], [1.412, 9.463, 5.258], [8.257, 2.279, 6.638], [8.241, 4.384, 10.552], [12.299, 12.628, 2.531], [6.354, 6.626, 4.447], [10.279, 1.596, 11.862], [9.765, 6.045, 3.661], [4.794, 3.46, 6.721], [0.311, 11.46, 12.942], [13.265, 7.717, 9.26], [3.68, 8.213, 7.331], [1.981, 14.329, 12.279], [3.547, 8.203, 14.048], [7.436, 7.129, 7.838], [4.896, 1.747, 12.878]], "Se": [[3.946, 12.372, 8.006], [2.807, 2.114, 7.16], [7.845, 1.863, 12.085], [11.725, 3.672, 6.987], [8.975, 8.481, 6.552], [0.82, 2.469, 11.79], [7.654, 5.798, 2.576], [5.586, 0.418, 4.805], [4.718, 10.195, 9.972], [4.759, 4.998, 8.644], [3.896, 4.955, 2.968], [11.541, 9.307, 8.673], [1.684, 9.507, 7.666], [3.9, 0.975, 10.364], [10.293, 10.713, 13.584], [10.337, 12.773, 3.9], [2.661, 13.047, 4.8], [12.163, 13.404, 10.653], [9.023, 0.015, 6.988], [7.462, 11.184, 8.055], [3.05, 10.791, 11.506], [1.992, 7.976, 1.558], [11.29, 13.342, 0.444], [13.85, 6.655, 5.998], [12.086, 0.938, 5.029], [12.467, 12.553, 6.87], [12.473, 8.115, 2.89], [11.703, 6.015, 6.706], [2.837, 6.339, 8.598], [6.035, 8.52, 11.153], [0.094, 13.662, 13.77], [5.406, 11.21, 6.722], [3.221, 2.738, 3.33], [13.512, 10.194, 0.276], [5.753, 2.974, 0.706], [0.182, 13.329, 7.615], [9.156, 6.397, 9.3], [1.033, 3.056, 4.074], [10.093, 3.632, 3.545], [10.914, 6.866, 1.684], [0.414, 8.862, 10.824], [1.11, 10.145, 1.618], [2.837, 1.32, 14.079], [9.364, 8.762, 12.686], [4.696, 11.275, 0.71], [11.891, 6.758, 10.97], [2.938, 7.617, 5.059], [7.411, 1.878, 4.414], [6.084, 12.799, 3.642], [11.035, 2.653, 13.91], [2.529, 6.613, 12.546], [1.426, 3.791, 6.284], [13.949, 6.451, 3.646], [5.287, 6.678, 0.327], [2.537, 13.768, 2.583], [3.861, 12.632, 12.718], [7.275, 8.85, 4.967], [7.689, 11.907, 11.645], [6.278, 2.11, 8.038], [3.281, 10.802, 4.492], [10.524, 3.474, 10.408], [7.525, 5.377, 6.115], [14.019, 2.062, 9.75], [12.518, 10.227, 6.711], [8.114, 0.762, 1.028], [13.682, 5.463, 11.767], [9.738, 10.682, 2.994], [13.498, 0.259, 3.254], [5.833, 9.857, 2.328], [8.956, 14.124, 9.302], [13.086, 11.247, 11.083], [4.486, 3.931, 12.0], [8.141, 5.419, 12.673], [7.565, 9.196, 0.883]]}}, "structure_relaxed_by_dft": {"cubic_cell_side_angstrom": 14.53, "positions_angstrom": {"As": [[7.012, 13.24, 9.917], [9.167, 11.712, 0.452], [3.914, 4.286, 1.074], [7.761, 3.281, 0.327], [11.948, 3.541, 4.193], [0.155, 14.181, 9.73], [14.43, 6.861, 12.742], [5.207, 13.391, 1.66], [10.951, 1.95, 1.159], [2.696, 3.036, 10.75], [8.57, 9.81, 10.677], [1.773, 9.417, 5.438], [8.26, 2.364, 6.833], [8.302, 5.002, 10.468], [12.661, 13.373, 2.055], [6.075, 7.26, 4.329], [9.898, 2.097, 12.179], [9.673, 6.398, 3.937], [4.721, 3.581, 7.106], [0.529, 10.838, 13.086], [13.547, 7.725, 9.155], [4.042, 8.465, 8.337], [1.896, 13.9, 12.428], [3.253, 7.504, 14.074], [7.402, 7.38, 7.803], [4.818, 1.257, 12.765]], "Se": [[2.873, 12.083, 8.727], [2.829, 2.135, 7.577], [7.6, 2.783, 12.452], [12.054, 3.867, 6.574], [8.693, 8.951, 6.523], [0.665, 2.34, 11.993], [7.714, 6.737, 2.609], [5.627, 0.335, 4.849], [4.981, 9.785, 10.197], [4.879, 5.06, 9.096], [4.017, 4.787, 3.431], [11.876, 9.41, 8.652], [2.05, 9.933, 8.044], [3.814, 0.905, 10.519], [10.875, 11.509, 13.225], [10.619, 13.169, 3.298], [2.792, 12.779, 4.516], [12.83, 13.284, 10.901], [9.002, 0.055, 7.092], [6.654, 11.849, 7.997], [3.334, 10.257, 11.879], [2.11, 7.669, 1.676], [12.023, 0.099, 0.066], [14.251, 6.765, 6.166], [11.862, 1.201, 4.768], [12.206, 12.766, 7.093], [12.707, 8.224, 3.161], [11.989, 6.209, 6.602], [3.082, 6.558, 9.485], [7.119, 7.963, 11.496], [0.352, 12.975, 14.064], [4.603, 12.808, 7.35], [2.975, 2.716, 3.894], [13.732, 9.773, 0.298], [5.575, 2.471, 1.03], [14.172, 13.969, 7.332], [9.344, 6.288, 8.661], [0.888, 3.279, 4.734], [9.62, 3.972, 3.674], [11.12, 6.913, 2.057], [0.619, 8.376, 10.959], [1.21, 9.828, 1.547], [2.88, 0.713, 14.149], [10.366, 9.413, 12.332], [4.919, 11.075, 0.946], [11.961, 6.616, 10.55], [2.884, 7.442, 5.72], [7.377, 1.917, 4.617], [6.343, 12.914, 3.742], [10.946, 3.517, 13.863], [1.963, 5.679, 13.101], [1.446, 3.92, 6.963], [14.346, 6.684, 3.787], [5.151, 6.198, 0.278], [2.832, 13.563, 2.324], [3.829, 12.376, 12.755], [6.697, 9.415, 5.379], [7.504, 11.701, 11.718], [6.311, 2.178, 8.269], [3.581, 10.546, 4.427], [10.207, 3.496, 10.253], [7.047, 5.81, 5.958], [14.048, 1.987, 9.953], [12.644, 10.493, 6.688], [8.651, 1.176, 1.052], [13.552, 5.085, 11.359], [10.291, 10.998, 2.454], [13.71, 0.486, 3.498], [6.702, 9.946, 1.932], [9.266, 14.029, 9.35], [13.752, 11.112, 11.005], [4.284, 3.588, 12.502], [8.768, 6.459, 12.368], [8.17, 9.576, 0.091]]}}, "structure_as_vasp_had_left_it": {"cubic_cell_side_angstrom": 14.45, "positions_angstrom": {"As": [[7.017, 13.046, 9.707], [8.747, 11.555, 0.754], [4.018, 4.558, 0.728], [8.013, 3.207, 14.448], [12.189, 3.433, 4.505], [0.264, 14.111, 9.87], [14.287, 6.975, 12.795], [5.033, 13.52, 1.74], [10.86, 1.548, 1.242], [2.721, 3.164, 10.552], [8.251, 9.773, 10.854], [1.392, 9.632, 5.498], [8.297, 2.38, 6.864], [8.185, 4.737, 10.647], [12.386, 12.949, 2.261], [6.304, 6.978, 4.188], [10.23, 1.862, 11.936], [9.74, 6.25, 3.592], [4.768, 3.475, 6.851], [0.495, 11.04, 13.091], [13.251, 7.8, 9.294], [3.64, 8.216, 7.52], [1.937, 14.11, 12.523], [3.158, 7.792, 14.003], [7.315, 7.209, 7.701], [4.8, 1.543, 12.737]], "Se": [[4.027, 12.307, 8.094], [2.828, 2.078, 7.28], [7.832, 2.035, 12.309], [11.895, 3.758, 6.873], [8.932, 8.616, 6.552], [0.703, 2.572, 11.88], [7.667, 6.088, 2.389], [5.73, 0.36, 4.909], [4.794, 9.807, 10.093], [4.798, 5.027, 8.786], [4.016, 5.009, 3.124], [11.602, 9.508, 8.8], [1.776, 9.689, 7.934], [3.75, 0.996, 10.463], [10.481, 11.077, 13.537], [10.428, 12.998, 3.652], [2.833, 13.11, 4.837], [12.715, 13.454, 10.961], [9.066, 0.095, 7.164], [7.588, 11.296, 8.125], [3.23, 10.599, 11.694], [2.037, 7.746, 1.709], [11.519, 13.932, 0.201], [13.865, 6.804, 6.137], [12.055, 1.062, 4.927], [12.363, 12.769, 7.061], [12.501, 8.232, 3.005], [11.683, 6.088, 6.676], [2.863, 6.365, 8.836], [6.304, 8.349, 11.234], [0.435, 13.15, 14.167], [5.585, 11.373, 6.814], [3.326, 2.769, 3.452], [13.662, 9.897, 0.349], [5.686, 2.751, 0.777], [0.066, 13.547, 7.483], [9.144, 6.283, 8.903], [1.123, 3.021, 4.164], [9.969, 3.829, 3.606], [11.088, 6.917, 1.693], [0.45, 8.523, 11.003], [1.167, 9.921, 1.684], [2.883, 1.101, 14.19], [9.682, 9.013, 12.7], [4.694, 11.298, 0.79], [11.701, 6.772, 10.801], [2.727, 7.641, 5.289], [7.551, 1.865, 4.613], [6.281, 12.851, 3.703], [11.042, 3.14, 13.878], [1.996, 5.933, 12.936], [1.446, 3.747, 6.403], [14.066, 6.652, 3.781], [5.177, 6.548, 0.01], [2.727, 13.842, 2.636], [3.949, 12.633, 12.684], [7.36, 9.138, 4.885], [7.477, 11.878, 11.761], [6.269, 2.147, 8.184], [3.314, 10.794, 4.615], [10.333, 3.495, 10.213], [7.277, 5.587, 5.873], [14.114, 2.034, 9.822], [12.435, 10.449, 6.792], [8.475, 1.212, 1.298], [13.333, 5.198, 11.458], [9.862, 10.881, 2.783], [13.638, 0.271, 3.365], [6.047, 9.937, 2.202], [9.209, 14.094, 9.461], [13.419, 11.209, 11.154], [4.4, 3.844, 12.189], [8.506, 5.978, 12.56], [7.694, 9.39, 0.571]]}}, "notes_on_the_results": {"why_null": "Values of youngs_modulus_gpa, bulk_modulus_gpa and shear_modulus_gpa that aren't known to be sound are left out."}, "run_times": ["melt and quench on a learned NEP in LAMMPS, and an anneal on PET-MAD-S 1.6, 6 runs (100 atoms): 706 to 1,619 s each on 4 vCPUs (AMD EPYC, Intel Xeon).", "r²SCAN+rVV10 relaxation in our DFT code, 6 runs (100 atoms): 105 to 269 s each on 8 vCPUs (AMD EPYC).", "r²SCAN optical spectrum and HSE06 levels in our DFT code, 6 runs (100 atoms): 139 to 407 s each on 16 vCPUs (AMD EPYC, Intel Xeon)."]}